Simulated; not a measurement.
{"formula": "MgV3O7", "space_group": "Pnma", "property": "orbital make-up of the electronic states", "method": {"name": "r²SCAN+U (U = 1 eV on V), with Löwdin's projections of the states", "program": "our DFT code", "known_error": "In our tests on eleven compounds of Cr to Ni, VASP's U, which acts on other orbitals than our DFT code's, gave the d states 1 to 9 points more of the valence edge, in one made the lowest empty state another band's, and moved the d states' centre up by up to 0.4 eV and the anion's p down by up to 0.6 in the five where those were compared, while another choice of orbitals often changes a share by 10 to 60% of itself."}, "notes": ["Our DFT code projects the states on free atoms' orbitals, made orthogonal by Löwdin's method, and our own script averages over energy, so counts and shares are approximate.", "A shell's centre is the mean energy of the middle 80% of its filled states, over all its element's atoms, and its marks are the means around their 10% and 90% points. Its count includes its share of the bonds, so a formally empty shell has one too.", "What a shell has below the lowest energy that is counted, as in the 2s bands of N, O and F, is left out, so its count can be short.", "Energies are from the valence-band top, and states are counted down to −12 eV. A shell may have gaps between its marks, so its centre is a mean and needn't be a level. Weight in a distant band can pull a mark far out, and the centre too.", "The U lowers the filled states of the shell that it acts on and raises the empty ones, so these figures depend on its size.", "The shares of the highest filled and the lowest empty state are means over any states that are degenerate with them. Those within 0.3 eV can differ, since a flatter band nearby can outweigh that state.", "The rest of the states lies in shells that aren't named, such as most elements' outer s, or in no orbital, as between the atoms. Most metals' empty p shells aren't projected on, so their neighbours' counts and shares take in part of that weight.", "The remaining notes are on the crystal's structure and ground state.", "r²SCAN+U can choose the wrong magnetic order, or give one to a crystal that really has none.", "A U can give moments to a compound with one d electron that really has none, as it does the metal SrVO₃, and VO₂, whose ions really pair."], "caution": "The crystal's structure or ground state is in some doubt; see the notes after the results.", "values": {"filled_shells": {"V 3d": {"electrons_per_atom": 3.0, "centre_eV": -3.45, "lower_mark_eV": -5.8, "upper_mark_eV": -0.1}, "O 2p": {"electrons_per_atom": 4.9, "centre_eV": -3.99, "lower_mark_eV": -5.8, "upper_mark_eV": -2.4}}, "shares_within_0.3_eV_of_the_valence_band_top_percent": {"V 3d": 80, "O 2p": 18, "the rest": 2}, "shares_within_0.3_eV_of_the_conduction_band_bottom_percent": {"V 3d": 74, "O 2p": 20, "the rest": 6}, "shares_of_the_highest_filled_state_percent": {"V 3d": 78, "O 2p": 19, "the rest": 2}, "shares_of_the_lowest_empty_state_percent": {"V 3d": 76, "O 2p": 19, "the rest": 5}}, "structure": {"cell": {"a": 9.985, "b": 10.062, "c": 5.241}, "sites": [["Mg", "4c", 0.0822, 0.25, 0.1583], ["V", "4c", 0.2869, 0.25, 0.7026], ["V", "8d", 0.1813, 0.5265, 0.7124], ["O", "4c", 0.4492, 0.25, 0.68], ["O", "8d", 0.0329, 0.5923, 0.7267], ["O", "8d", 0.2144, 0.121, 0.9522], ["O", "8d", 0.2158, 0.1188, 0.4698]], "relaxed_in": "r²SCAN+U (U = 1 eV on V)", "starting_structure": "a calculated one from the Alexandria database"}, "ground_state": {"method": "r²SCAN+U", "program": "our DFT code", "energy_above_hull_meV_per_atom": 30, "magnetic_order": "antiferromagnetic", "kind_of_order_is_decided_in_this_method": false}, "notes_on_the_results": {"notes": ["The remaining notes are on the crystal's structure and ground state.", "The magnetic order is undecided, since the lowest states are too close to rank with confidence.", "The electrons with a U may settle in several states, and this is the lowest that a search found in this cell."]}, "run_times": {"this_property": ["Our DFT code, r²SCAN+U single point with density of states (44 atoms, 45 k-points, 396-point k-mesh for the density of states, spin-polarised): 9.2 min on 16 vCPUs (AMD EPYC)."]}}